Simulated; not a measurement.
{"material": "amorphous SiO₂/largely crystalline HfO₂ with an oxide layer of 50% Al and 50% Eu", "family": "dipole layers between amorphous silica and largely crystalline hafnia", "design": {"dopant": "Eu", "codopant": "Al", "share": 50}, "added_cations_1e14_per_cm2": {"Al": 3.63, "Eu": 3.63}, "method": "Learned potentials made this structure. NEP89 quenched the two films, and PET-MAD relaxed them, and then, with every mass set to 25 u, melted the middle of the stack at 5000 K, held it at 3200 K for 4.5 ps, cooled it to 1400 K in 9 ps and then to 100 K, and relaxed it. r²SCAN in VASP at 420 eV (PAW, Γ point, dipole correction) then relaxed it for up to 12 steps, towards 0.12 eV/Å. Atoms tagged 0 stayed where the potentials put them, and those tagged 2 moved as one body. A threshold shift is the vacuum step of a blank, which is the same stack with a layer of HfO₂, less this stack's. The learned potential is poor for open 4f shells, so it melted Y in place of Eu, and only the DFT relaxation tells the two apart. There Eu is trivalent, with its 4f electrons held in the core, so their levels are left out of the gap. Our DFT code has no PAW file of Eu, Gd or Yb with 4f in the core, so VASP calculated these cells. The undoped ones are our DFT code's.", "check_against_measurements": "This method missed its check: for six elements, differences between mean shifts were 0.32 V off, where 0.25 was allowed and predicting no change gives 0.44. That supports a large change's direction, and not its size. The other quantities are unchecked. Measured with Al alone, in other stacks: +40 mV for each 10¹⁴/cm² (Suarez-Segovia et al., IEEE Electron Device Letters), and +0.12 V for 0.56 nm of its oxide (Zheng et al., IEEE Transactions on Electron Devices, 2022). No measured shift was compared for Eu.", "limits": "There is no silicon channel, gate metal or fixed charge, and the layer was put at the interface by hand. The potentials have no explicit long-range electrostatics. PET-MAD's energies favour large dipoles more than r²SCAN's do, so it probably exaggerates differences between layers. The slab's free faces can set its gap. The melt's height is fixed by an assumed volume for each oxide, which the added thickness mostly repeats.", "note": "This is one small glass. Its step scatters from glass to glass by 0.6 to 1.2 V, depending on the layer, so only the mean of many is a prediction. A state's shares are of its weight inside VASP's PAW spheres, and another division would give other shares.", "zero_of_the_shifts": "The blank only adds HfO₂ to HfO₂, which should shift nothing, yet its vacuum step lies 0.26 ± 0.05 V from that of the stack with no layer, for an unknown cause. So the zero of these shifts is unsure by about that much, and those from the blank were mostly more negative than the measured ones. This layer's mean shift is negative from the blank and positive from the stack with no layer, so the calculation doesn't show which way it moves a threshold.", "threshold_shift_of_all_cells_V": {"mean": -0.202, "standard_error": 0.072, "cells": 128, "mean_from_the_stack_with_no_layer": 0.062}, "r2SCAN": {"vacuum_step_hafnia_less_silica_eV": -0.822, "slab_gap_eV": 2.615, "highest_filled_state_shares": {"O": 0.95, "Si": 0.01, "Hf": 0.02, "Al": 0.0, "Eu": 0.02}, "lowest_empty_state_shares": {"O": 0.48, "Si": 0.52, "Hf": 0.0, "Al": 0.0, "Eu": 0.0}, "threshold_shift_V": -0.177, "largest_force_left_eV_per_angstrom": 0.119, "dopants": {"Al": {"effective_coordination_number": 4.33, "oxygen_bond_angstrom": 1.795, "share_of_its_oxygens_on_Si": 0.43, "share_of_its_oxygens_on_Hf": 0.43}, "Eu": {"effective_coordination_number": 5.17, "oxygen_bond_angstrom": 2.304, "share_of_its_oxygens_on_Si": 0.26, "share_of_its_oxygens_on_Hf": 0.74}}, "Si_O_Si_bridges": 41, "oxygens_on_one_Si": 13, "O_O_bonds": 0}, "structure_from_the_learned_potentials": {"cell_angstrom": [10.5, 10.5, 29.0], "elements": "O O Si Si Si Si O Si O O O Si O O O O O O O O Si Si Si Si O O O O O O O Si O O O O O O Si O Si O O O Si Si Si Si O O Si Si Si O O O Si O O O O O O Si Si Si O O O O O O Hf O O O Hf O Hf O O Hf Hf O Hf O O O O Hf O Hf Hf O O O O O O O O O O O O O O O O Hf O O Hf Hf O Hf O O O O Hf Hf Hf O Hf Hf Hf Hf O O O O O O Hf O O O O Hf Hf O O Hf O Al O O O Eu Eu O Al Eu O O O O Al O O Al Eu O", "tags": "01000011111001110101001001000010001001101101101111101111101100010011000011211122222122212221112211222121211111121222211212121221121122211211212111111111111111111111", "positions_angstrom": [[1.488, 1.186, 7.038], [5.76, 1.655, 12.164], [5.208, 3.607, 6.382], [2.001, 6.512, 8.603], [0.108, 1.765, 7.733], [2.524, 10.424, 6.812], [0.374, 3.674, 13.851], [9.073, 0.108, 13.753], [3.738, 3.097, 11.049], [2.152, 1.595, 15.315], [0.37, 1.958, 11.782], [10.142, 4.735, 8.033], [2.964, 9.984, 8.331], [8.205, 8.224, 10.724], [3.259, 1.437, 13.035], [9.305, 1.776, 13.829], [0.076, 7.246, 5.239], [9.178, 0.227, 10.418], [6.92, 10.474, 6.251], [5.18, 9.739, 13.032], [5.449, 0.636, 6.585], [6.545, 5.991, 6.524], [3.88, 4.672, 11.535], [3.738, 6.014, 6.247], [5.057, 3.62, 7.999], [6.794, 3.842, 9.921], [7.717, 6.801, 5.768], [5.443, 2.107, 5.906], [2.614, 6.814, 5.415], [1.752, 9.341, 5.881], [1.88, 7.132, 10.091], [5.653, 4.68, 9.062], [9.348, 0.839, 7.224], [1.266, 7.563, 7.607], [6.582, 10.222, 10.669], [9.539, 5.99, 7.212], [3.376, 6.123, 7.832], [2.371, 5.257, 11.699], [9.975, 2.858, 12.76], [9.103, 8.836, 6.354], [3.066, 0.583, 14.401], [0.43, 1.681, 9.28], [10.342, 3.314, 7.252], [1.319, 10.215, 10.885], [8.191, 4.384, 10.582], [9.23, 7.217, 6.168], [4.199, 1.791, 11.814], [6.272, 0.098, 12.27], [4.62, 5.274, 10.172], [9.224, 4.432, 9.335], [0.188, 0.82, 10.634], [4.172, 0.146, 9.21], [1.485, 6.608, 11.638], [7.844, 5.793, 11.221], [8.084, 7.555, 13.274], [8.813, 3.531, 11.847], [7.458, 7.234, 11.795], [7.96, 9.428, 8.448], [3.938, 0.575, 10.658], [7.636, 10.472, 13.093], [6.523, 4.466, 5.956], [3.907, 4.44, 5.819], [3.986, 0.092, 6.065], [8.011, 9.662, 10.067], [1.427, 7.761, 5.99], [8.323, 10.082, 7.022], [4.531, 4.718, 12.982], [10.495, 6.355, 12.221], [5.176, 6.732, 6.057], [1.083, 5.178, 8.643], [6.45, 5.825, 8.175], [5.37, 0.556, 8.204], [5.862, 9.521, 17.45], [7.843, 5.32, 17.884], [7.565, 4.291, 21.939], [0.716, 3.056, 19.024], [3.867, 2.13, 16.601], [9.352, 5.464, 20.096], [7.566, 8.072, 23.318], [0.57, 6.826, 21.736], [4.066, 4.297, 21.948], [5.816, 5.408, 22.222], [4.064, 8.075, 23.324], [0.554, 5.579, 17.936], [5.816, 0.164, 22.23], [0.566, 4.296, 21.948], [9.315, 1.526, 23.711], [4.318, 0.502, 15.417], [2.315, 1.531, 23.718], [4.065, 2.827, 23.342], [5.816, 1.528, 23.708], [0.443, 6.948, 19.567], [7.588, 6.606, 19.422], [1.77, 8.8, 16.398], [2.316, 9.224, 23.755], [2.316, 3.976, 23.761], [0.009, 0.427, 17.649], [9.267, 10.359, 15.339], [9.312, 3.972, 23.76], [0.568, 9.55, 21.938], [4.058, 1.578, 21.755], [9.211, 7.713, 18.77], [2.314, 6.781, 23.701], [5.149, 3.527, 15.968], [7.564, 1.574, 21.753], [9.204, 5.621, 14.906], [8.172, 2.667, 18.88], [4.001, 8.872, 18.45], [5.795, 5.725, 20.094], [0.481, 4.862, 15.453], [6.388, 8.886, 15.745], [4.054, 6.826, 21.738], [5.662, 7.994, 14.078], [0.568, 8.073, 23.323], [5.818, 9.219, 23.75], [2.316, 0.169, 22.236], [7.566, 9.546, 21.932], [3.804, 5.867, 17.897], [2.258, 3.861, 16.477], [4.064, 9.551, 21.938], [2.392, 4.508, 18.382], [0.565, 2.826, 23.343], [4.033, 1.157, 19.51], [9.317, 6.776, 23.69], [0.67, 1.086, 19.396], [9.316, 5.407, 22.222], [2.315, 5.414, 22.227], [4.342, 6.968, 19.412], [5.796, 0.331, 20.152], [5.819, 3.973, 23.761], [1.885, 6.098, 14.953], [1.266, 8.591, 18.948], [5.814, 6.779, 23.689], [0.567, 1.578, 21.756], [7.566, 2.824, 23.339], [2.303, 5.858, 20.021], [9.428, 0.324, 20.141], [9.314, 9.217, 23.748], [9.667, 3.528, 16.545], [7.644, 0.919, 19.497], [9.317, 0.163, 22.231], [2.329, 0.319, 20.228], [7.564, 6.82, 21.734], [9.448, 4.093, 18.492], [7.646, 10.152, 18.012], [9.645, 6.93, 13.705], [10.172, 9.875, 12.886], [3.666, 2.978, 18.782], [6.06, 6.137, 15.045], [4.002, 5.311, 14.999], [9.994, 8.876, 16.81], [6.187, 7.833, 18.702], [1.31, 9.477, 12.46], [0.057, 1.63, 15.848], [1.964, 7.852, 12.578], [2.206, 9.792, 13.976], [0.092, 7.912, 14.812], [5.213, 1.027, 17.796], [2.012, 7.96, 14.775], [2.621, 0.723, 17.934], [5.907, 7.389, 12.104], [2.429, 9.41, 17.863], [7.271, 4.706, 15.832], [3.838, 7.627, 14.676]]}, "structure_after_r2SCAN": {"cell_angstrom": [10.5, 10.5, 29.0], "elements": "O O Si Si Si Si O Si O O O Si O O O O O O O O Si Si Si Si O O O O O O O Si O O O O O O Si O Si O O O Si Si Si Si O O Si Si Si O O O Si O O O O O O Si Si Si O O O O O O Hf O O O Hf O Hf O O Hf Hf O Hf O O O O Hf O Hf Hf O O O O O O O O O O O O O O O O Hf O O Hf Hf O Hf O O O O Hf Hf Hf O Hf Hf Hf Hf O O O O O O Hf O O O O Hf Hf O O Hf O Al O O O Eu Eu O Al Eu O O O O Al O O Al Eu O", "tags": "01000011111001110101001001000010001001101101101111101111101100010011000011211122222122212221112211222121211111121222211212121221121122211211212111111111111111111111", "positions_angstrom": [[1.488, 1.186, 7.038], [5.789, 1.609, 12.142], [5.208, 3.607, 6.382], [2.001, 6.512, 8.603], [0.108, 1.765, 7.733], [2.524, 10.424, 6.812], [0.391, 3.528, 13.83], [9.006, 0.039, 13.677], [3.876, 3.173, 10.959], [2.36, 1.564, 15.284], [0.382, 1.91, 11.755], [10.142, 4.735, 8.033], [2.964, 9.984, 8.331], [8.316, 8.249, 10.718], [3.245, 1.558, 12.93], [9.174, 1.718, 13.701], [0.076, 7.246, 5.239], [9.117, 0.288, 10.402], [6.92, 10.474, 6.251], [5.065, 9.683, 12.932], [5.449, 0.636, 6.585], [6.545, 5.991, 6.524], [3.998, 4.723, 11.513], [3.738, 6.014, 6.247], [5.057, 3.62, 7.999], [6.783, 3.829, 9.924], [7.717, 6.801, 5.768], [5.443, 2.107, 5.906], [2.614, 6.814, 5.415], [1.752, 9.341, 5.881], [1.931, 7.13, 10.082], [5.653, 4.68, 9.062], [9.348, 0.839, 7.224], [1.266, 7.563, 7.607], [6.539, 10.154, 10.627], [9.539, 5.99, 7.212], [3.376, 6.123, 7.832], [2.488, 5.278, 11.714], [9.958, 2.794, 12.71], [9.103, 8.836, 6.354], [3.199, 0.604, 14.244], [0.417, 1.675, 9.277], [10.342, 3.314, 7.252], [1.279, 10.148, 10.813], [8.195, 4.365, 10.554], [9.23, 7.217, 6.168], [4.246, 1.853, 11.744], [6.206, 0.022, 12.222], [4.676, 5.376, 10.151], [9.213, 4.401, 9.307], [0.166, 0.783, 10.605], [4.172, 0.146, 9.21], [1.582, 6.603, 11.619], [7.898, 5.793, 11.159], [8.238, 7.475, 13.25], [8.83, 3.527, 11.813], [7.598, 7.232, 11.773], [7.96, 9.428, 8.448], [3.907, 0.65, 10.622], [7.555, 10.272, 13.069], [6.523, 4.466, 5.956], [3.907, 4.44, 5.819], [3.986, 0.092, 6.065], [8.006, 9.665, 10.053], [1.427, 7.761, 5.99], [8.323, 10.082, 7.022], [4.698, 4.727, 12.933], [10.59, 6.322, 12.164], [5.176, 6.732, 6.057], [1.083, 5.178, 8.643], [6.45, 5.825, 8.175], [5.37, 0.556, 8.204], [6.188, 9.398, 17.428], [8.163, 5.183, 17.788], [7.959, 4.131, 21.744], [1.052, 2.943, 18.849], [4.136, 2.025, 16.442], [9.721, 5.318, 19.942], [7.96, 7.912, 23.123], [0.965, 6.665, 21.542], [4.46, 4.136, 21.754], [6.21, 5.247, 22.028], [4.458, 7.914, 23.129], [0.864, 5.442, 17.769], [6.21, 0.003, 22.036], [0.96, 4.135, 21.754], [9.71, 1.366, 23.516], [4.545, 0.554, 15.13], [2.709, 1.37, 23.523], [4.46, 2.666, 23.147], [6.21, 1.368, 23.514], [0.795, 6.806, 19.399], [7.937, 6.47, 19.307], [2.01, 8.703, 16.274], [2.71, 9.063, 23.56], [2.71, 3.815, 23.567], [0.281, 0.378, 17.493], [9.267, 10.295, 15.248], [9.706, 3.811, 23.565], [0.963, 9.389, 21.744], [4.452, 1.417, 21.56], [9.544, 7.566, 18.686], [2.708, 6.62, 23.507], [5.413, 3.435, 15.865], [7.958, 1.413, 21.558], [9.483, 5.64, 14.909], [8.527, 2.507, 18.761], [4.318, 8.698, 18.31], [6.152, 5.56, 19.925], [0.704, 4.772, 15.401], [6.52, 8.886, 15.651], [4.448, 6.665, 21.543], [5.773, 7.991, 14.02], [0.962, 7.913, 23.128], [6.212, 9.059, 23.555], [2.71, 0.009, 22.041], [7.96, 9.386, 21.737], [4.128, 5.727, 17.716], [2.567, 3.835, 16.32], [4.458, 9.39, 21.744], [2.696, 4.364, 18.237], [0.96, 2.666, 23.148], [4.383, 1.027, 19.336], [9.711, 6.616, 23.495], [1.06, 0.974, 19.2], [9.71, 5.246, 22.027], [2.709, 5.253, 22.032], [4.692, 6.796, 19.245], [6.174, 0.186, 19.944], [6.213, 3.812, 23.566], [1.97, 6.079, 14.807], [1.6, 8.456, 18.83], [6.208, 6.618, 23.494], [0.962, 1.418, 21.561], [7.96, 2.664, 23.144], [2.67, 5.704, 19.843], [9.841, 0.168, 19.974], [9.708, 9.056, 23.553], [9.891, 3.442, 16.437], [8.057, 0.755, 19.372], [9.711, 0.003, 22.037], [2.703, 0.189, 20.059], [7.958, 6.659, 21.54], [9.753, 3.955, 18.366], [8.02, 9.978, 17.894], [9.821, 6.905, 13.669], [10.154, 9.906, 12.788], [3.954, 2.834, 18.62], [6.242, 6.163, 14.995], [4.155, 5.294, 15.019], [10.172, 8.816, 16.727], [6.526, 7.679, 18.598], [1.296, 9.466, 12.418], [0.197, 1.534, 15.623], [2.039, 7.866, 12.545], [2.254, 9.854, 13.868], [0.267, 7.997, 14.644], [5.468, 0.852, 17.597], [2.149, 7.943, 14.628], [2.925, 0.566, 17.794], [6.048, 7.431, 12.068], [2.744, 9.255, 17.718], [7.469, 4.614, 15.71], [3.961, 7.603, 14.57]]}, "run_times": ["melt and quench of 2 cells with the learned potential PET-MAD, 64 runs (164 atoms): 2,429 to 6,359 s each on 4 vCPUs (AMD EPYC, Intel Xeon).", "r²SCAN relaxation in VASP, 128 runs (164 atoms): 1,006 to 4,947 s each on 16 vCPUs (AMD EPYC, Intel Xeon).", "HSE06 single point in VASP, 4 runs (164 atoms): 1,212 to 1,855 s each on 16 vCPUs (AMD EPYC)."]}